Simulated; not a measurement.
{"property": "binding of a point defect to a dislocation", "host": "CdTe", "host_structure": "zinc-blende", "dislocation": "Frank partial of interstitial type", "burgers_vector": "1/3⟨111⟩, 3.79 Å long", "line": "⟨110⟩", "fault_plane": "{111}", "core": "Te core", "form": "a bonding that the learned potential proposed", "defect": "N in place of Te", "series": ["Substitutes for Te, and its vacancy, at the Frank partial of interstitial type (Te core) in CdTe, by defect", "N in place of Te at the dislocations of CdTe, by dislocation"], "definition": "The defect's energy in the perfect crystal less that at its best place found at the core, each over the same cell without it, so that a positive value means attraction. The defect is defined by the atoms added and removed, and may take any shape. The main value has the Fermi level at the middle of each method's own gap, and on each side the charge that HSE06 makes stable there, among those found. The cores' own bands keep their filling.", "cell": "A periodic cell of 624 atoms, 18.5 Å long along the line, has two straight dislocations of opposite sign, joined by a ribbon of extrinsic stacking fault. Each lies 24 Å from the nearest other, and the cell was strained to cancel its mean stress, except along the line. The two cores are chemically unlike, and can carry opposite charges, which shifts each one's electrostatic potential. One dislocation takes the defect.", "method": "Plane-wave PAW DFT in our DFT code, at 0 K, with no vibrations or spin–orbit coupling. Every run has a cutoff of 330 eV (the middle of its fade, and below the program's default for many elements), with our DFT code's larger frozen core for Cd and Te, and Gaussian smearing of 0.01 eV. r²SCAN relaxed the structures, at its own lattice. The values in HSE06 and a dielectric-dependent r²SCAN hybrid (13.3% exact exchange, which is 1/ε∞ in r²SCAN) are single points on those. Each supercell's energy follows our DFT code's search for lower electronic states, magnetic ones included. The reference is a perfect supercell of 576 atoms with the same length along the line. Forces are under 0.02 eV/Å, at the k-point (¼, ¼, ¼). Charged cells have Kumagai and Oba's correction, with r²SCAN's static permittivity (a mean of 10.7), and the two cells are aligned by the potential at the atoms farthest from the cores. A charge counts only where our own test finds its carriers bound to the defect, and not spread through the cell or along a core. A carrier that only a hybrid's own relaxation would trap is missed.", "search": "At the core the learned potential PET-MAD made 68 relaxations, from unlike sites and from random leaps. At each charge of the main search another learned potential relaxed 48 starts. DFT relaxed 16 structures: the lowest of those and some sites picked for their strain or bonding, and at other charges its own lowest and some with a bond opened. The perfect crystal was searched likewise, with 7 in DFT.", "known_errors": "This kind of calculation missed its small check against measurements. In Si, r²SCAN binds neutral O 44% and neutral B 90% more strongly than measured, and neutral Au 53% more weakly, though measurements average over sites. A weaker check of sites, mostly against images of nitride alloys, passed with 9 of 10: in eight cases in GaN, AlN and diamond (four from one experiment) r²SCAN puts the solute on the observed side of the core, as its size alone would, and in GaN it picks the dislocation that gathers more Al, but not the one that gathers more Mg. Binding energies in other hosts, and the charge levels, are unchecked. In 15 repeats, a cell with 1.8 times the atoms changed r²SCAN's binding by 0.025 eV (3%) on average, and by up to 0.08 eV (20%) for a charged dopant in GaAs. In 5, a longer line changed it by 0.016 eV (1%) on average. In 29 random cases, two searches from different seeds, one twice as wide and neither with exchanges of atoms, gave main values within 0.05 eV in 25. For a vacancy and an interstitial in SiC they differed by 0.6 and 0.7 eV (19 and 66%). In 6 cases the energy at some charge differed by over 0.1 eV, so the other charges and the levels are less sure. On 67 bindings in 14 semiconductors, r²SCAN in VASP differed by 0.024 eV (2%) on average, and at most by 0.18 eV (43%), for Cu in InP. That leaves out five in which VASP ended in another spin state, and those in which it gave no value. In 58 tests of r²SCAN, PBEsol and RPBE on small cells, these settings gave forces within 0.5% of those at 600 eV with the default cores.", "charge": {"at_the_core": 0, "in_the_perfect_crystal": -1}, "binding_energy_eV": {"r²SCAN": 0.9, "HSE06": 1.12, "dielectric-dependent r²SCAN hybrid": 1.12}, "agreement": "All find attraction. They span 0.22 eV, or 21% of their mean size.", "by_charge": {"+1": {"r²SCAN at the core": "leaves holes in a band", "r²SCAN in the perfect crystal": "leaves holes in a band"}, "0": {"r²SCAN at the core": "1 Te + 2 Cd at 1.92–2.28 Å, 1.0 μB", "r²SCAN in the perfect crystal": "3 Cd at 2.19 Å, 1.0 μB, and metastable, as freeing carriers to a band gains 0.36 eV"}, "−1": {"r²SCAN at the core": "1 Te + 3 Cd at 2.03–2.28 Å, 0.0 μB", "r²SCAN in the perfect crystal": "4 Cd at 2.19 Å, 0.0 μB", "binding_eV": {"r²SCAN": 0.86, "HSE06": 0.94}}}, "charge_levels": {"about": "Transitions between the charges that count, in eV above the perfect crystal's valence edge, so with no shallow, hydrogen-like ones. HSE06 has only the charges that r²SCAN makes stable, or nearly so, in or near its gap, at the core or in the crystal. The core's are given only within the window in which the clean core stays neutral, as judged by the clean array's bands and by opening or forming a bond to trap two carriers, with like trials of one.", "r²SCAN": {"crystal's_gap": 1.17, "in_the_perfect_crystal": "none found", "window": [0.27, 1.13], "at_the_core": {"0/−1": 0.63}, "binding_eV_with_the_Fermi_level_at_the_window's_ends": [1.22, 0.86]}, "HSE06": {"crystal's_gap": 1.52, "in_the_perfect_crystal": "none found", "window": [0.33, 1.44], "at_the_core": {"0/−1": 0.94}, "binding_eV_with_the_Fermi_level_at_the_window's_ends": [1.55, 0.94]}}, "by_place": {"about": "r²SCAN's binding at each unlike place that it relaxed, with the charge −1 there and in the perfect crystal.", "columns": ["x from the core's middle (Å)", "y", "the clean site's volume (% over the crystal's)", "nearest atoms", "binding (eV)"], "rows": [[-1.4, 1.0, 7.3, "1 Te + 3 Cd at 2.03–2.28 Å", 0.86], [-1.3, 0.7, 7.3, "1 Te + 2 Cd at 1.95–2.20 Å", 0.86], [-4.8, 0.7, -6.2, "4 Cd at 2.14–2.18 Å", 0.56], [0.3, 3.8, 1.7, "1 Te + 3 Cd at 2.08–2.30 Å", 0.55], [-0.8, 2.0, 20.7, "2 Te + 1 Cd at 2.07–2.20 Å", 0.36], [-11.1, -10.8, 0.1, "4 Cd at 2.19 Å", 0.0, "between the dislocations"], [2.1, -2.1, 11.9, "3 Cd at 2.06–2.15 Å", -0.6], [0.4, 3.7, 20.8, "3 Cd at 2.11–2.12 Å", -0.65]]}, "structures_in_r²SCAN": {"about": "Of the main states. Atoms are given in Å from the guest, with z along the line, and at the core y normal to {111}. The crystal's nearest neighbours are 2.84 Å apart. A Löwdin charge depends on its basis, and suits only a comparison of the two places.", "clean_core": {"period_ang": 9.27, "in_9.27_ang_of_line": {"rings_of_3_4_5_or_7_atoms": {"4": 1, "5": 2, "7": 1}, "atoms_without_their_four_usual_neighbours": {"Cd bonded to 3 Te": 1, "Te bonded to 1 Cd and 2 Te": 1, "Te bonded to 2 Cd and 1 Te": 1, "Te bonded to 3 Cd": 3, "Te bonded to 3 Cd and 1 Te": 1}}, "shortest_and_longest_bonds_ang": {"Cd–Te": [2.69, 3.06], "Te–Te": [2.75, 2.81]}, "least_and_greatest_bond_angle_deg": [78, 152]}, "at_the_core": {"ang_from_the_core's_middle": 1.5, "side": "the extra half-plane's (compressed)", "clean_site's_Voronoi_volume_percent_over_the_crystal's": 7.3, "clean_site's_neighbours": {"Cd": 2, "Te": 1}, "electron's_potential_energy_at_the_clean_site_over_the_far_atoms'_eV": -0.38, "nearest_atoms": "1 Te + 2 Cd at 1.92–2.28 Å", "ang_off_its_site": 0.65, "host_atoms_that_moved_over_0.3_bonds": 0, "Lowdin_charge_e": -1.05, "moment_added_to_the_cell_muB": 1.0, "guest's_Hirshfeld_moment_muB": 0.5, "atoms": ["N 0.00 0.00 0.00", "Te 0.97 0.41 1.61", "Cd -1.86 0.89 -0.74", "Cd 0.16 -2.27 -0.24", "Te -3.48 -0.08 1.43", "Te 1.72 3.14 1.56", "Te -0.48 -3.25 2.25", "Te 3.22 -2.37 -0.62", "Cd 0.56 4.08 -0.97", "Te 1.60 2.50 -3.03", "Te -0.40 -3.15 -2.83", "Te -2.22 3.66 -0.70", "Te -3.09 0.10 -3.17", "Cd -3.17 -2.90 1.69", "Cd 2.37 -2.40 -3.23", "Cd -2.67 1.02 3.79"]}, "in_the_perfect_crystal": {"nearest_atoms": "4 Cd at 2.19 Å", "ang_off_its_site": 0.0, "host_atoms_that_moved_over_0.3_bonds": 0, "Lowdin_charge_e": -1.52, "moment_added_to_the_cell_muB": 0.0, "charge_correction_eV": 0.05, "atoms": ["N 0.00 0.00 0.00", "Cd 0.00 -2.19 0.00", "Cd 2.06 0.73 0.00", "Cd -1.03 0.73 1.79", "Cd -1.03 0.73 -1.79", "Te 1.27 -3.66 -2.21", "Te -1.30 3.62 -2.26", "Te -3.85 0.02 -2.26", "Te 3.88 0.02 -2.21", "Te -1.30 3.62 2.26", "Te 1.27 -3.66 2.21", "Te -3.85 0.02 2.26", "Te 3.88 0.02 2.21", "Te 2.61 3.62 0.00", "Te -2.54 -3.67 0.00", "Te -0.04 0.03 -4.48", "Te -0.04 0.03 4.48"]}}, "run_times": ["r²SCAN relaxation of the host alone in the dipole's cell, with a search for lower electronic states, in our DFT code (624 atoms): 90 s on one H100.", "a search of a defect's sites and shapes, with the learned potential PET-MAD, 2 runs (576 to 624 atoms): 136 to 467 s each on 16 vCPUs (Intel Xeon).", "r²SCAN relaxation of the defect in the dipole's cell, with a search for lower electronic states, in our DFT code, 16 runs (624 atoms): 84 to 565 s each on one H100.", "relaxations with a learned potential, and not DFT, 6 runs (576 to 624 atoms): 5 to 16 s each on one shared H100.", "r²SCAN relaxation of the host after the guest has left, in the dipole's cell, with a search for lower electronic states, in our DFT code, 3 runs (624 atoms): 98 to 114 s each on one H100.", "HSE06 single point of the defect in the dipole's cell, with a search for lower electronic states, in our DFT code, 2 runs (624 atoms): 212 to 230 s each on one H100.", "HSE06 single point of the host alone in the dipole's cell, with a search for lower electronic states, in our DFT code (624 atoms): 216 s on one H100.", "r²SCAN relaxation of carriers that the clean core traps, in the dipole's cell, with a search for lower electronic states, in our DFT code, 10 runs (624 atoms): 137 to 560 s each on one H100.", "HSE06 single point of carriers that the clean core traps, in the dipole's cell, with a search for lower electronic states, in our DFT code, 3 runs (624 atoms): 194 to 217 s each on one H100.", "dielectric-dependent r²SCAN hybrid single point of the defect in the dipole's cell, with a search for lower electronic states, in our DFT code (624 atoms): 337 s on one H100.", "dielectric-dependent r²SCAN hybrid single point of the host alone in the dipole's cell, with a search for lower electronic states, in our DFT code (624 atoms): 301 s on one H100.", "r²SCAN relaxation of the host alone in the perfect supercell, with a search for lower electronic states, in our DFT code (576 atoms): 61 s on one H100.", "r²SCAN relaxation of the defect in the perfect supercell, with a search for lower electronic states, in our DFT code, 7 runs (576 atoms): 76 to 123 s each on one H100.", "HSE06 single point of the defect in the perfect supercell, with a search for lower electronic states, in our DFT code (576 atoms): 188 s on one H100.", "HSE06 single point of the host alone in the perfect supercell, with a search for lower electronic states, in our DFT code (576 atoms): 135 s on one H200.", "dielectric-dependent r²SCAN hybrid single point of the defect in the perfect supercell, with a search for lower electronic states, in our DFT code (576 atoms): 261 s on one H100.", "dielectric-dependent r²SCAN hybrid single point of the host alone in the perfect supercell, with a search for lower electronic states, in our DFT code (576 atoms): 201 s on one H200."]}